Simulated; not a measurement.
{"formula": "Li2Sn(OH)6", "space_group": "P2_1/c", "property": "effective masses", "method": {"name": "r²SCAN without spin–orbit coupling or phonons, as the bare bands' conductivity masses, averaged over each edge's carriers at 300 K", "program": "The DFT code and BoltzTraP2 26.3.1", "known_error": "We have no test on bands as narrow as its holes', whose masses depend strongly on the functional, and whose real carriers often hop as small polarons, while in our tests the electrons' masses of 12 semiconductors were 8% off HSE06's."}, "notes": ["A carrier's mass is the harmonic mean over directions.", "The distance to the next band is the least at one k-point, among the states within 0.1 eV of the edge.", "The remaining notes are on the crystal's structure and ground state.", "The gap in r²SCAN is typically 20 to 30% too narrow, by our tests."], "values": {"electron_mass_mₑ": 0.51, "electron_masses_by_direction_mₑ": {"along b": 0.48, "at 2° from a": 0.5, "at 2° from the normal to the ab plane": 0.54}, "electron_density_of_states_mass_mₑ": 0.5, "effective_density_of_conduction_states_at_300_K_per_cm3": 8.8e+18, "conduction_bottom_at": "Γ", "distance_to_the_next_conduction_band_eV": 1.41, "hole_mass_mₑ": 7.6, "hole_masses_by_direction_mₑ": {"at 8° from c": 5.3, "at 8° from the normal to the bc plane": 7.8, "along b": 12}, "hole_density_of_states_mass_mₑ": 7.0, "effective_density_of_valence_states_at_300_K_per_cm3": 4.6e+20, "valence_top_at": "Γ", "distance_to_the_next_valence_band_eV": 0.0}, "structure": {"cell": {"a": 5.147, "b": 5.412, "c": 9.969, "beta": 113.88}, "sites": [["Li", "4e", 0.4434, 0.2438, 0.8447], ["Sn", "2a", 0, 0, 0], ["O", "4e", 0.0884, 0.2409, 0.8649], ["O", "4e", 0.2393, 0.7288, 0.9532], ["O", "4e", 0.387, 0.0911, 0.1645], ["H", "4e", 0.0565, 0.7425, 0.7349], ["H", "4e", 0.1575, 0.5627, 0.9314], ["H", "4e", 0.5003, 0.18, 0.1213]], "relaxed_in": "r²SCAN", "starting_structure": "a measured one from the Crystallography Open Database"}, "ground_state": {"method": "r²SCAN", "program": "dft", "energy_above_hull_meV_per_atom": 0, "magnetic_order": "none"}, "run_times": {"this_property": ["r²SCAN single point with band energies, 5 runs (30 atoms, 36 k-points): from 7 s (bands at 73 k-points) to 17 s (bands at 320 k-points) on 16 vCPUs (AMD EPYC), summing to 56 s.", "BoltzTraP2, band interpolation and Boltzmann transport (30 atoms, 8 bands, 490 irreducible k-points): 5 s on 4 vCPUs (AMD EPYC).", "Together these used 15 vCPU-minutes."]}}